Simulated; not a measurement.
{"title": "The residual resistivity of CuAl2 (θ phase) with Si on sites of Al, 6.2 for each 100 of all its sites, which is 9% of its Al sites", "composition, at.%": {"Cu": 33.3, "Al": 60.5, "Si": 6.2}, "the perfect crystal": "CuAl2 (θ phase), I4/mcm (140)", "series": ["The residual resistivity of CuAl2 (θ phase) with Si on sites of Al", "The residual resistivity of CuAl2 (θ phase) with defects, about 6 for each 100 of all the crystal's sites", "The residual resistivity of aluminides with Si on sites of Al, about 6 for each 100 of all the crystal's sites"], "method": "The Kubo–Greenwood formula, summed by our own script on the levels and velocities of plane-wave PAW DFT in VASP 6.6.1, in r²SCAN, PBEsol and LDA, all on structures that PBEsol relaxed at 400 eV on 2×2×2 k-points. Each method has one self-consistent run on each cell, on 8 other inequivalent k-points, at 400 eV, with a Gaussian smearing of 0.1 eV and the PBE PAW datasets Al, Si and Cu. The runs have no spin, and no moments were tried. A periodic cell conducts perfectly by itself, so each one's conductivity, as a mean over directions, was summed with an added scattering rate η of 0.1 to 0.5 eV (a Lorentzian's half width), and fitted to 1/(ρ + aη) + cη. The result is the cells' mean ρ, and the extrapolation is our own. The atoms are at rest, so it leaves out phonons, as well as grain boundaries, surfaces, spin–orbit coupling and localisation beyond the cell.", "structures found by": "Three supercells of different shapes each had 70 Cu and 140 Al sites. In each, 13 random Al atoms were replaced by Si. Each cell was shaken and relaxed on the learned potential PET-MAD, and PBEsol then relaxed its atoms and its cell. The disorder is frozen in, and wasn't annealed. We didn't calculate whether the crystal would hold so much, or would hold it in this form, so a real film may instead have other defects, clusters or a second phase.", "our tests": "We compared about 680 of our results with about 3 defects for each 100 sites, in PBEsol, with the dilute limit by another method and program, which they needn't match exactly. In hosts with ample carriers, about 530 defects with no spin gave a median of 0.99 times that limit, with four fifths between 0.78 and 1.22 times, and all between 0.3 and 2.5. Another 70 weak scatterers, whose limit is under 5 µΩ·cm, gave 0.8 to 2.3 times, and 34 that were run with spin 0.2 to 1.9. In semimetals and other hosts with few carriers, 46 gave 0.1 to 3.3 times. That leaves out the cases that we call unresolved and ten whose guests lay in another place, and no larger amount was compared. The functionals share these errors, so their spread is no bound on them.", "lab check": "This method narrowly passed its lab check on crystals. r²SCAN (or PBEsol, for three with moments) was off by a factor of 1.32 on average, where our limit for passing is 1.35, against the measured residual resistivities of 21 crystals with 2 to 26% of vacancies or solutes. It gave 0.6 to 1.3 times the measured value, but 3.5 times for one nitride whose perfect crystal is unstable. It put in the right order all ten pairs that differ only in amount, and whose measured values differ by over 20%. None had interstitials or exchanged atoms, and none was of NiAl, TiN, Ru, Mo, Rh or Ir.", "doubts": ["Some of these results are doubtful; see the notes after them."], "results": {"r²SCAN": {"the residual resistivity, in µΩ·cm": 8.5, "the same from each cell alone, µΩ·cm": [9.7, 7.8, 8.2], "the same from η of 0.2 to 0.6 eV, µΩ·cm": 9.5, "the same for the perfect crystal, which should give zero, µΩ·cm": 0.8, "states at the Fermi level, per eV and atom": 0.29, "the perfect crystal's states there": 0.29}, "PBEsol": {"the residual resistivity, in µΩ·cm": 7.6, "the same from each cell alone, µΩ·cm": [8.6, 6.9, 7.4], "the same from η of 0.2 to 0.6 eV, µΩ·cm": 8.5, "the same for the perfect crystal, which should give zero, µΩ·cm": 0.7, "states at the Fermi level, per eV and atom": 0.31, "the perfect crystal's states there": 0.31}, "LDA": {"the residual resistivity, in µΩ·cm": 7.4, "the same from each cell alone, µΩ·cm": [8.4, 6.6, 7.2], "the same from η of 0.2 to 0.6 eV, µΩ·cm": 8.2, "the same for the perfect crystal, which should give zero, µΩ·cm": 0.7, "states at the Fermi level, per eV and atom": 0.31, "the perfect crystal's states there": 0.31}}, "the methods' range, as % of their mean": 14, "the resistivity over the number of defects for each 100 of all the sites, µΩ·cm": {"r²SCAN": 1.4, "PBEsol": 1.2, "LDA": 1.2}, "each element's rough share of the states at the Fermi level within the atoms' spheres, in r²SCAN, %": {"Cu": 54, "Al": 40, "Si": 6}, "the relaxed cells, in PBEsol": {"density, g/cm³": 4.55, "the perfect crystal's density, g/cm³": 4.49, "swelling over the perfect crystal with as many sites, % by volume (unsure by 0.5 points or more)": -1.0, "the largest principal strain of any cell against the perfect crystal, at equal volumes, % (unsure by up to 2 points)": 1.0, "rms move of the atoms from their sites, Å": 0.05, "shortest and typical distance from an atom of the first element to the nearest of the second, Å": {"Si–Si": [2.5, 3.72], "Si–Cu": [2.45, 2.49], "Si–Al": [2.55, 2.58], "Cu–Cu": [2.38, 2.41], "Cu–Al": [2.49, 2.53], "Al–Al": [2.66, 2.7]}}, "the first cell": {"vectors, Å": [[-11.937, -5.974, 4.825], [-5.967, 11.95, -4.818], [-2.982, -8.97, -12.068]], "atoms, Å": [["Al", -16.9, -2.04, -9.65], ["Al", -15.88, -5.04, -9.67], ["Al", -16.93, -3.93, -7.23], ["Al", -13.96, 0.96, -12.09], ["Al", -12.88, -2.0, -12.09], ["Al", -13.98, -0.92, -9.65], ["Al", -5.02, -8.0, -9.65], ["Al", -9.9, -0.99, -12.02], ["Al", -10.96, 2.02, -12.08], ["Al", -14.05, -5.11, -7.24], ["Al", -12.87, -9.9, -4.83], ["Al", -12.87, -7.99, -7.24], ["Al", -13.97, -6.93, -4.8], ["Al", -11.07, -2.11, -9.64], ["Al", -9.92, -6.9, -7.25], ["Al", -9.88, -5.04, -9.6], ["Al", -10.97, -3.91, -7.22], ["Al", -7.98, 0.92, -12.02], ["Al", -6.92, -3.94, -9.67], ["Al", -6.96, -2.05, -12.07], ["Al", -8.0, -0.97, -9.65], ["Al", -8.0, -5.01, -7.23], ["Al", -12.89, 2.03, -9.7], ["Al", -6.91, -8.02, -7.25], ["Al", -7.97, -6.95, -4.81], ["Al", -5.01, -2.03, -9.66], ["Al", -3.92, -6.94, -7.26], ["Al", -3.94, -5.02, -9.67], ["Al", -5.03, -3.93, -7.23], ["Al", -10.98, -7.97, -4.82], ["Al", -15.88, -1.01, -7.24], ["Al", -15.87, 0.97, -9.65], ["Al", -16.94, 2.06, -7.24], ["Al", -14.01, 0.91, -7.22], ["Al", -12.88, -1.98, -7.24], ["Al", -13.97, -0.92, -4.85], ["Al", -10.96, 3.95, -9.68], ["Al", -9.92, -0.96, -7.26], ["Al", -9.91, 0.95, -9.64], ["Al", -2.03, -5.03, -7.25], ["Al", -6.91, 2.04, -9.62], ["Al", -18.84, -2.04, -7.24], ["Al", -7.99, 5.02, -9.65], ["Al", -11.08, -2.09, -4.82], ["Al", -9.92, -6.92, -2.41], ["Al", -9.85, -5.03, -4.82], ["Al", -10.94, -3.93, -2.42], ["Al", -8.0, 0.97, -7.23], ["Al", -6.9, -3.98, -4.82], ["Al", -6.94, -2.02, -7.2], ["Al", -16.91, -2.04, -4.81], ["Al", -3.93, -0.93, -7.23], ["Al", -15.88, -5.02, -4.79], ["Al", -5.0, 2.04, -7.25], ["Al", -5.02, -2.05, -4.85], ["Al", -9.85, 5.05, -7.19], ["Al", -3.94, -5.03, -4.81], ["Al", -5.11, -3.88, -2.41], ["Al", -13.95, -4.99, -2.41], ["Al", -18.84, 2.04, -4.83], ["Al", -12.88, -7.98, -2.42], ["Al", -2.04, -0.97, -4.83], ["Al", -16.92, 3.95, -4.83], ["Al", -15.76, -0.86, -2.4], ["Al", -15.87, 0.97, -4.85], ["Al", -16.97, 2.05, -2.43], ["Al", -8.01, -5.03, -2.41], ["Al", -12.78, 2.11, -4.77], ["Al", -13.95, 5.01, -4.82], ["Al", -12.86, -2.04, -2.41], ["Al", -14.02, -0.94, 0.04], ["Al", -9.96, -0.95, -2.36], ["Al", -9.82, 0.81, -4.81], ["Al", -10.94, 2.01, -2.39], ["Al", -7.97, 6.94, -7.24], ["Al", -6.95, 3.93, -7.24], ["Al", -8.0, 5.04, -4.84], ["Al", -11.09, -2.13, 0.02], ["Al", -15.85, 5.01, -2.42], ["Al", -9.87, -5.04, 0.0], ["Al", -10.98, -3.93, 2.44], ["Al", -8.02, 0.98, -2.37], ["Al", -6.91, -3.98, 0.02], ["Al", -8.03, -0.97, -0.03], ["Al", -5.09, 3.85, -4.84], ["Al", -3.93, -0.92, -2.43], ["Al", -3.95, 0.91, -4.83], ["Al", -5.03, 2.01, -2.43], ["Al", -2.01, 0.97, -2.44], ["Al", -6.92, 8.0, -4.86], ["Al", -0.97, -2.02, -2.43], ["Al", -2.0, -0.97, 0.02], ["Al", -13.95, 6.92, -2.39], ["Al", -12.9, 2.02, 0.0], ["Al", -12.86, 3.94, -2.37], ["Al", -16.93, -3.96, -12.06], ["Al", -5.03, -2.03, 0.02], ["Al", -9.89, 4.99, -2.42], ["Al", -9.9, 6.95, -4.84], ["Al", -10.98, 8.02, -2.43], ["Al", -13.95, -5.04, -12.05], ["Al", -12.9, -9.92, -9.67], ["Al", -9.94, 0.94, 0.01], ["Al", -13.97, -6.95, -9.68], ["Al", -8.02, 6.9, -2.42], ["Al", -6.92, 3.95, -2.43], ["Al", -11.0, -3.91, -12.08], ["Al", -16.93, 3.93, -0.02], ["Al", -3.96, 5.0, -2.41], ["Al", -15.91, 0.97, 0.04], ["Al", -8.09, -0.88, -14.47], ["Al", -10.99, -7.98, -9.68], ["Al", -15.85, -0.96, -12.07], ["Al", -9.91, -11.0, -9.68], ["Al", -10.99, -9.91, -7.25], ["Al", -8.1, -5.13, -12.07], ["Al", -6.94, -9.89, -9.67], ["Al", -3.92, 0.91, -0.01], ["Al", -7.99, -6.94, -9.63], ["Al", -16.96, -8.02, -9.61], ["Al", -3.94, -6.95, -12.07], ["Al", -12.91, -2.03, 2.46], ["Al", -5.05, -3.96, -12.06], ["Al", -13.98, -11.0, -7.24], ["Al", -18.8, -3.93, -9.65], ["Al", -18.83, -2.06, -12.06], ["Al", -19.94, -0.96, -9.65], ["Si", -15.88, -6.94, -7.24], ["Si", -12.87, -3.94, -9.65], ["Si", -9.89, 0.95, -14.48], ["Si", -12.87, -3.92, -4.82], ["Si", -11.08, 2.1, -7.31], ["Si", -8.01, -1.0, -4.81], ["Si", -12.84, 3.88, -7.29], ["Si", -13.94, 0.96, -2.43], ["Si", -12.91, -3.95, -0.01], ["Si", -10.95, 3.93, -4.72], ["Si", -6.94, 2.05, -4.83], ["Si", -6.94, -2.04, -2.41], ["Si", -6.94, 2.02, -0.01], ["Cu", -17.9, -5.99, -8.43], ["Cu", -5.93, -0.02, -10.85], ["Cu", -14.87, -3.01, -10.85], ["Cu", -14.85, -3.04, -8.45], ["Cu", -11.89, 0.02, -13.29], ["Cu", -11.93, -0.01, -10.86], ["Cu", -14.94, -8.94, -6.04], ["Cu", -14.92, -8.96, -3.63], ["Cu", -11.98, -5.92, -8.45], ["Cu", -11.96, -5.92, -6.03], ["Cu", -8.97, -3.03, -10.84], ["Cu", -8.95, -2.98, -8.44], ["Cu", -8.96, -8.94, -6.05], ["Cu", -14.87, 3.0, -8.43], ["Cu", -5.96, -5.96, -8.44], ["Cu", -5.95, -5.99, -6.03], ["Cu", -17.89, 0.0, -8.45], ["Cu", -17.89, 0.0, -6.03], ["Cu", -14.86, -3.04, -6.03], ["Cu", -14.87, -2.96, -3.62], ["Cu", -11.93, 0.05, -8.45], ["Cu", -11.9, 0.08, -6.03], ["Cu", -8.93, 2.97, -10.85], ["Cu", -9.01, 2.98, -8.42], ["Cu", -11.94, -5.91, -3.63], ["Cu", -11.94, -5.93, -1.2], ["Cu", -8.95, -2.96, -6.0], ["Cu", -8.92, -2.94, -3.61], ["Cu", -5.97, -0.01, -8.43], ["Cu", -6.02, 0.02, -6.0], ["Cu", -5.96, -6.02, -3.59], ["Cu", -11.92, 5.88, -6.03], ["Cu", -2.97, -3.0, -6.04], ["Cu", -3.01, -3.0, -3.62], ["Cu", -5.94, 5.96, -8.45], ["Cu", -5.94, 5.94, -6.04], ["Cu", -14.83, 3.0, -6.04], ["Cu", -14.88, 2.96, -3.61], ["Cu", -14.92, -2.98, -1.2], ["Cu", -2.99, 2.96, -3.63], ["Cu", -11.94, 0.02, -3.62], ["Cu", -12.0, -0.01, -1.19], ["Cu", -9.05, 2.94, -6.01], ["Cu", -8.93, 2.95, -3.63], ["Cu", -11.93, -5.95, 1.2], ["Cu", -11.93, -5.98, 3.61], ["Cu", -8.94, -2.98, -1.2], ["Cu", -8.97, -3.0, 1.2], ["Cu", -6.06, -0.02, -3.63], ["Cu", -5.99, -0.02, -1.23], ["Cu", -8.98, 8.98, -6.04], ["Cu", -8.91, 8.98, -3.61], ["Cu", -14.9, 2.94, -1.21], ["Cu", -17.92, -6.0, -10.85], ["Cu", -11.9, 5.94, -3.62], ["Cu", -11.91, 5.97, -1.2], ["Cu", -11.97, -0.03, 1.22], ["Cu", -14.93, -8.93, -8.43], ["Cu", -8.92, 2.99, -1.19], ["Cu", -11.91, -5.96, -10.86], ["Cu", -5.97, 5.97, -3.62], ["Cu", -8.96, -3.0, -13.27], ["Cu", -11.93, -11.95, -8.45], ["Cu", -11.93, -11.96, -6.04], ["Cu", -8.99, -8.93, -10.89], ["Cu", -8.97, -8.95, -8.46], ["Cu", -3.01, 2.96, -1.2], ["Cu", -5.99, -5.99, -10.87], ["Cu", -8.94, 2.94, -15.67], ["Cu", -8.94, 2.93, -13.28]]}, "notes_on_the_results": {"doubts": ["The perfect crystal should give zero, but gives 0.77 µΩ·cm in r²SCAN and 0.72 µΩ·cm in PBEsol, as the fit can take low transitions between a crystal's own bands for scattering. This value may be too high by about as much."]}, "run_times": ["relaxations with the learned potential PET-MAD, and not DFT, 4 runs (210 atoms): 27 to 43 s each on 4 vCPUs (AMD EPYC, Intel Xeon).", "PBEsol relaxation, in VASP, 4 runs (210 atoms): 405 to 2,716 s each on 32 vCPUs (AMD EPYC, Intel Xeon).", "r²SCAN single point with optical matrix elements, in VASP, 6 runs (210 atoms): 1,344 to 2,792 s each on 32 vCPUs (AMD EPYC, Intel Xeon).", "PBEsol single point with optical matrix elements, in VASP, 6 runs (210 atoms): 1,232 to 1,662 s each on 32 vCPUs (AMD EPYC, Intel Xeon).", "LDA single point with optical matrix elements, in VASP, 6 runs (210 atoms): 1,134 to 2,119 s each on 32 vCPUs (AMD EPYC)."]}